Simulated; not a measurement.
{"series": "Competing phases: rutile TiO₂ with 3 M for Ti in 8 formula units, with its cations in a quasi-random order, stress-free", "what_changes": "M", "about": "These values are gathered from the members' own records, and the series may have further members that aren't given here. A pair of members is compared in the methods that have both. The methods disagree on it if two put it in opposite orders, each by more than any stated margin, and it's otherwise too close to tell if one is within that margin. Signs are counted likewise. A percentage is null where the mean size is within the margin. Agreement between methods doesn't show that they're right.", "quantities": [{"quantity": "the anatase phase's energy over the rutile one's, in meV per formula unit", "methods_and_checks": ["DFT in VASP at 0 K, in small ordered cells, from structures that the learned potential PET-MAD proposed. Each functional has its own relaxations, but for HSE06, which is on the r²SCAN+rVV10 structures. Of the checks against measurements that bear on such cells, r²SCAN+rVV10 passed none and missed 1, as the members' records say. A doped cell is one arrangement in one shape of cell, either of which can decide the sign of a change. Every method here puts undoped anatase, brookite and α-PbO₂-type TiO₂ below rutile, though all three are measured to lie above it."], "members": [{"member": "Ce", "note": "As the cell repeats, its added Ce atoms form endless rows of sites under 4.7 Å apart. From some starts the learned potential relaxed the anatase cell into another structure, which it put about 71 meV per formula unit lower, so that cell is probably only metastable. The anatase cell is partly rebuilt, since its framework has 7 bonds that the ideal phase lacks. The anatase cell is at the edge of what counts as that phase, since in r²SCAN+rVV10 and PBEsol its bonds or its shape have changed by more than the search itself allowed.", "r²SCAN+rVV10": -187.6, "PBEsol": -169.6, "HSE06": -156.4}, {"member": "Ge", "note": "As the cell repeats, its added Ge atoms form endless rows of sites under 4.7 Å apart.", "r²SCAN+rVV10": 82.0, "PBEsol": 16.8, "LDA": 50.1, "HSE06": -3.1}, {"member": "Hf", "note": "As the cell repeats, its added Hf atoms form endless rows of sites under 4.7 Å apart.", "r²SCAN+rVV10": 1.2, "PBEsol": -62.3, "LDA": -38.4, "HSE06": -88.6}, {"member": "Si", "note": "As the cell repeats, its added Si atoms form endless rows of sites under 4.7 Å apart.", "r²SCAN+rVV10": 46.7, "PBEsol": -8.2, "LDA": 22.9, "HSE06": -18.2}, {"member": "Sn", "note": "As the cell repeats, its added Sn atoms form endless rows of sites under 4.7 Å apart.", "r²SCAN+rVV10": 93.5, "PBEsol": 20.2, "LDA": 54.9, "HSE06": -1.1}, {"member": "Te", "note": "As the cell repeats, its added Te atoms form endless rows of sites under 4.7 Å apart. The anatase cell is partly rebuilt, since its framework has 1 bond that the ideal phase lacks.", "r²SCAN+rVV10": -37.8, "PBEsol": -33.5, "LDA": -17.1, "HSE06": -74.4}, {"member": "Zr", "note": "As the cell repeats, its added Zr atoms form endless rows of sites under 4.7 Å apart.", "r²SCAN+rVV10": -9.7, "PBEsol": -72.8, "LDA": -45.2, "HSE06": -100.4}], "agreement": {"margin": 1.5, "all methods": {"on_each_member's_sign": {"agree": 3, "disagree": 2, "too_close_to_tell": 2}, "on_each_pair's_order": {"agree": 19, "disagree": 2}}, "PBEsol against r²SCAN+rVV10": {"on_each_member's_sign": {"agree": 5, "disagree": 1, "too_close_to_tell": 1}, "on_each_pair's_order": {"agree": 19, "disagree": 2}, "mean_difference": -42.5, "mean_absolute_difference_as_percent_of_the_mean_size": 74.7, "mean_absolute_difference_in_changes_between_members_as_percent_of_their_mean_size": 37.0}, "HSE06 against r²SCAN+rVV10": {"on_each_member's_sign": {"agree": 3, "disagree": 2, "too_close_to_tell": 2}, "on_each_pair's_order": {"agree": 19, "disagree": 2}, "mean_difference": -61.5, "mean_absolute_difference_as_percent_of_the_mean_size": 107.5, "mean_absolute_difference_in_changes_between_members_as_percent_of_their_mean_size": 44.8}, "LDA against r²SCAN+rVV10": {"on_each_member's_sign": {"agree": 5, "disagree": 0, "too_close_to_tell": 1}, "on_each_pair's_order": {"agree": 13, "disagree": 2}, "mean_difference": -24.8, "mean_absolute_difference_as_percent_of_the_mean_size": 70.2, "mean_absolute_difference_in_changes_between_members_as_percent_of_their_mean_size": 35.8}}}, {"quantity": "the α-PbO₂-type phase's energy over the rutile one's, in meV per formula unit", "methods_and_checks": ["DFT in VASP at 0 K, in small ordered cells, from structures that the learned potential PET-MAD proposed. Each functional has its own relaxations, but for HSE06, which is on the r²SCAN+rVV10 structures. Of the checks against measurements that bear on such cells, r²SCAN+rVV10 passed none and missed 1, as the members' records say. A doped cell is one arrangement in one shape of cell, either of which can decide the sign of a change. Every method here puts undoped anatase, brookite and α-PbO₂-type TiO₂ below rutile, though all three are measured to lie above it."], "members": [{"member": "Ce", "note": "As the cell repeats, its added Ce atoms form endless rows of sites under 4.7 Å apart. The α-PbO₂-type cell is partly rebuilt, since its framework has 5 bonds that the ideal phase lacks. The functionals end in different forms of the α-PbO₂-type cell, whose framework's bonds number 50 in r²SCAN+rVV10, 49 in PBEsol and 53 in the LDA. HSE06's energy for the α-PbO₂-type cell isn't for the form that r²SCAN+rVV10 kept, but for another of that functional's relaxed forms, which HSE06 puts 17 meV per formula unit lower. ", "r²SCAN+rVV10": -85.6, "PBEsol": -51.3, "LDA": -82.5, "HSE06": -45.5}, {"member": "Ge", "note": "As the cell repeats, its added Ge atoms form endless rows of sites under 4.7 Å apart.", "r²SCAN+rVV10": -7.8, "PBEsol": -8.1, "LDA": -19.1, "HSE06": 13.5}, {"member": "Hf", "note": "As the cell repeats, its added Hf atoms form endless rows of sites under 4.7 Å apart.", "r²SCAN+rVV10": -37.1, "PBEsol": -30.4, "LDA": -41.6, "HSE06": -14.8}, {"member": "Si", "note": "As the cell repeats, its added Si atoms form endless rows of sites under 4.7 Å apart.", "r²SCAN+rVV10": 31.8, "PBEsol": 28.5, "LDA": 18.4, "HSE06": 59.3}, {"member": "Sn", "note": "As the cell repeats, its added Sn atoms form endless rows of sites under 4.7 Å apart.", "r²SCAN+rVV10": -26.0, "PBEsol": -23.7, "LDA": -31.3, "HSE06": -5.8}, {"member": "Te", "note": "As the cell repeats, its added Te atoms form endless rows of sites under 4.7 Å apart. The α-PbO₂-type cell is partly rebuilt, since its framework has 2 bonds that the ideal phase lacks.", "r²SCAN+rVV10": -64.1, "PBEsol": -13.6, "LDA": -17.1, "HSE06": -47.7}, {"member": "Zr", "note": "As the cell repeats, its added Zr atoms form endless rows of sites under 4.7 Å apart. The α-PbO₂-type cell ends in another form in the LDA than in r²SCAN+rVV10 and PBEsol, so their values are for different structures, in which some distances differ by about 0.6 Å or more, even at one volume. The α-PbO₂-type cell is partly rebuilt, since in the LDA its framework has 2 bonds that the ideal phase lacks.", "r²SCAN+rVV10": -52.2, "PBEsol": -42.8, "LDA": -57.3, "HSE06": -26.8}], "agreement": {"margin": 1.5, "all methods": {"on_each_member's_sign": {"agree": 6, "disagree": 1}, "on_each_pair's_order": {"agree": 16, "disagree": 5}}, "PBEsol against r²SCAN+rVV10": {"on_each_member's_sign": {"agree": 7, "disagree": 0}, "on_each_pair's_order": {"agree": 18, "disagree": 3}, "mean_difference": 14.2, "mean_absolute_difference_as_percent_of_the_mean_size": 35.1, "mean_absolute_difference_in_changes_between_members_as_percent_of_their_mean_size": 48.4}, "LDA against r²SCAN+rVV10": {"on_each_member's_sign": {"agree": 7, "disagree": 0}, "on_each_pair's_order": {"agree": 17, "disagree": 4}, "mean_difference": 1.5, "mean_absolute_difference_as_percent_of_the_mean_size": 29.4, "mean_absolute_difference_in_changes_between_members_as_percent_of_their_mean_size": 42.9}, "HSE06 against r²SCAN+rVV10": {"on_each_member's_sign": {"agree": 6, "disagree": 1}, "on_each_pair's_order": {"agree": 20, "disagree": 1}, "mean_difference": 24.7, "mean_absolute_difference_as_percent_of_the_mean_size": 56.9, "mean_absolute_difference_in_changes_between_members_as_percent_of_their_mean_size": 18.3}}}, {"quantity": "the brookite phase's energy over the rutile one's, in meV per formula unit", "methods_and_checks": ["DFT in VASP at 0 K, in small ordered cells, from structures that the learned potential PET-MAD proposed. Each functional has its own relaxations, but for HSE06, which is on the r²SCAN+rVV10 structures. Of the checks against measurements that bear on such cells, r²SCAN+rVV10 passed none and missed 1, as the members' records say. A doped cell is one arrangement in one shape of cell, either of which can decide the sign of a change. Every method here puts undoped anatase, brookite and α-PbO₂-type TiO₂ below rutile, though all three are measured to lie above it."], "members": [{"member": "Ce", "note": "As the cell repeats, its added Ce atoms form endless rows of sites under 4.7 Å apart. The brookite cell is partly rebuilt, since its framework has 7 bonds that the ideal phase lacks. The brookite cell is at the edge of what counts as that phase, since in r²SCAN+rVV10, PBEsol and the LDA its bonds or its shape have changed by more than the search itself allowed.", "r²SCAN+rVV10": -206.7, "PBEsol": -181.4, "LDA": -226.3, "HSE06": -155.1}, {"member": "Ge", "note": "As the cell repeats, its added Ge atoms form endless rows of sites under 4.7 Å apart.", "r²SCAN+rVV10": 36.0, "PBEsol": 8.8, "LDA": 18.8, "HSE06": 11.3}, {"member": "Hf", "note": "As the cell repeats, its added Hf atoms form endless rows of sites under 4.7 Å apart.", "r²SCAN+rVV10": -13.0, "PBEsol": -37.9, "LDA": -33.7, "HSE06": -37.8}, {"member": "Si", "note": "As the cell repeats, its added Si atoms form endless rows of sites under 4.7 Å apart.", "r²SCAN+rVV10": 14.2, "PBEsol": -12.6, "LDA": -3.6, "HSE06": 0.8}, {"member": "Sn", "note": "As the cell repeats, its added Sn atoms form endless rows of sites under 4.7 Å apart.", "r²SCAN+rVV10": 54.3, "PBEsol": 25.5, "LDA": 37.1, "HSE06": 27.4}, {"member": "Te", "note": "As the cell repeats, its added Te atoms form endless rows of sites under 4.7 Å apart.", "r²SCAN+rVV10": -112.8, "PBEsol": -73.2, "LDA": -64.9, "HSE06": -133.8}, {"member": "Zr", "note": "As the cell repeats, its added Zr atoms form endless rows of sites under 4.7 Å apart. The brookite cell is partly rebuilt, since its framework has 1 bond that the ideal phase lacks.", "r²SCAN+rVV10": -37.9, "PBEsol": -58.2, "LDA": -61.9, "HSE06": -48.3}], "agreement": {"margin": 1.5, "all methods": {"on_each_member's_sign": {"agree": 6, "disagree": 1}, "on_each_pair's_order": {"agree": 21, "disagree": 0}}, "PBEsol against r²SCAN+rVV10": {"on_each_member's_sign": {"agree": 6, "disagree": 1}, "on_each_pair's_order": {"agree": 21, "disagree": 0}, "mean_difference": -9.01, "mean_absolute_difference_as_percent_of_the_mean_size": 40.6, "mean_absolute_difference_in_changes_between_members_as_percent_of_their_mean_size": 28.0}, "LDA against r²SCAN+rVV10": {"on_each_member's_sign": {"agree": 6, "disagree": 1}, "on_each_pair's_order": {"agree": 21, "disagree": 0}, "mean_difference": -9.8, "mean_absolute_difference_as_percent_of_the_mean_size": 34.6, "mean_absolute_difference_in_changes_between_members_as_percent_of_their_mean_size": 19.9}, "HSE06 against r²SCAN+rVV10": {"on_each_member's_sign": {"agree": 6, "disagree": 0, "too_close_to_tell": 1}, "on_each_pair's_order": {"agree": 21, "disagree": 0}, "mean_difference": -9.94, "mean_absolute_difference_as_percent_of_the_mean_size": 36.4, "mean_absolute_difference_in_changes_between_members_as_percent_of_their_mean_size": 24.3}}}, {"quantity": "its energy over the compounds into which it could split, in meV per formula unit", "methods_and_checks": ["DFT in VASP at 0 K, in small ordered cells, from structures that the learned potential PET-MAD proposed. Each functional has its own relaxations, but for HSE06, which is on the r²SCAN+rVV10 structures. For such cells it has no check against measurements. A doped cell is one arrangement in one shape of cell, either of which can decide the sign of a change."], "members": [{"member": "Ge", "note": "As the cell repeats, its added Ge atoms form endless rows of sites under 4.7 Å apart.", "r²SCAN+rVV10": 63.7, "PBEsol": 55.7, "LDA": 62.4, "HSE06": 64.9}, {"member": "Sn", "note": "As the cell repeats, its added Sn atoms form endless rows of sites under 4.7 Å apart.", "r²SCAN+rVV10": 81.7, "PBEsol": 84.6, "LDA": 91.6, "HSE06": 80.6}], "agreement": {"margin": 1.5, "all methods": {"on_each_member's_sign": {"agree": 2, "disagree": 0}, "on_each_pair's_order": {"agree": 1, "disagree": 0}}, "PBEsol against r²SCAN+rVV10": {"on_each_member's_sign": {"agree": 2, "disagree": 0}, "on_each_pair's_order": {"agree": 1, "disagree": 0}, "mean_difference": -2.55, "mean_absolute_difference_as_percent_of_the_mean_size": 7.5, "mean_absolute_difference_in_changes_between_members_as_percent_of_their_mean_size": 60.6}, "LDA against r²SCAN+rVV10": {"on_each_member's_sign": {"agree": 2, "disagree": 0}, "on_each_pair's_order": {"agree": 1, "disagree": 0}, "mean_difference": 4.3, "mean_absolute_difference_as_percent_of_the_mean_size": 7.7, "mean_absolute_difference_in_changes_between_members_as_percent_of_their_mean_size": 62.2}, "HSE06 against r²SCAN+rVV10": {"on_each_member's_sign": {"agree": 2, "disagree": 0}, "on_each_pair's_order": {"agree": 1, "disagree": 0}, "mean_difference": 0.05, "mean_absolute_difference_as_percent_of_the_mean_size": 1.6, "mean_absolute_difference_in_changes_between_members_as_percent_of_their_mean_size": 12.8}}}, {"quantity": "the baddeleyite-type phase's energy over the rutile one's, in meV per formula unit", "methods_and_checks": ["DFT in VASP at 0 K, in small ordered cells, from structures that the learned potential PET-MAD proposed. Each functional has its own relaxations, but for HSE06, which is on the r²SCAN+rVV10 structures. Of the checks against measurements that bear on such cells, r²SCAN+rVV10 passed none and missed 1, as the members' records say. A doped cell is one arrangement in one shape of cell, either of which can decide the sign of a change. Every method here puts undoped anatase, brookite and α-PbO₂-type TiO₂ below rutile, though all three are measured to lie above it."], "members": [{"member": "Hf", "note": "As the cell repeats, its added Hf atoms form endless rows of sites under 4.7 Å apart.", "r²SCAN+rVV10": -13.2, "PBEsol": -37.4, "LDA": -96.3, "HSE06": 58.6}, {"member": "Zr", "note": "As the cell repeats, its added Zr atoms form endless rows of sites under 4.7 Å apart. The baddeleyite-type cell may be better seen as another phase, since in r²SCAN+rVV10 1 of its Ti's octahedra has twisted into a trigonal prism.", "r²SCAN+rVV10": -34.2, "PBEsol": -53.0, "LDA": -106.6, "HSE06": 26.7}], "agreement": {"margin": 1.5, "all methods": {"on_each_member's_sign": {"agree": 0, "disagree": 2}, "on_each_pair's_order": {"agree": 1, "disagree": 0}}, "PBEsol against r²SCAN+rVV10": {"on_each_member's_sign": {"agree": 2, "disagree": 0}, "on_each_pair's_order": {"agree": 1, "disagree": 0}, "mean_difference": -21.5, "mean_absolute_difference_as_percent_of_the_mean_size": 90.7, "mean_absolute_difference_in_changes_between_members_as_percent_of_their_mean_size": 25.7}, "LDA against r²SCAN+rVV10": {"on_each_member's_sign": {"agree": 2, "disagree": 0}, "on_each_pair's_order": {"agree": 1, "disagree": 0}, "mean_difference": -77.8, "mean_absolute_difference_as_percent_of_the_mean_size": 328.1, "mean_absolute_difference_in_changes_between_members_as_percent_of_their_mean_size": 51.0}, "HSE06 against r²SCAN+rVV10": {"on_each_member's_sign": {"agree": 0, "disagree": 2}, "on_each_pair's_order": {"agree": 1, "disagree": 0}, "mean_difference": 66.3, "mean_absolute_difference_as_percent_of_the_mean_size": 280.0, "mean_absolute_difference_in_changes_between_members_as_percent_of_their_mean_size": 51.9}}}]}